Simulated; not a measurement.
{"series": "CHCCHCHCC*, on the clean faces of conductors", "what_changes": "the face", "about": "These values are gathered from the members' own records, and the series may have further members that aren't given here. A pair of members is compared in the methods that have both. The methods disagree on it if two put it in opposite orders, each by more than any stated margin, and it's otherwise too close to tell if one is within that margin. Signs are counted likewise. A percentage is null where the mean size is within the margin. Agreement between methods doesn't show that they're right.", "quantities": [{"quantity": "the energy of 6 CH4(g) → CHCCHCHCC* + 10.5 H2(g), in eV", "methods_and_checks": ["Plane-wave PAW DFT. rev-vdW-DF2 made the structures and vibrations, from starts that learned potentials proposed, and r²SCAN+rVV10, optB88-vdW and RPBE are single points on those structures. optB88-vdW is close kin to rev-vdW-DF2, so their agreement shows little, and RPBE has no dispersion, so it binds large fragments too weakly. A star marks what is adsorbed. Each fragment is alone in its cell on a clean face, where a film that grows is crowded and rough. Energies are electronic, with no zero-point energy unless they say so. Against 9 binding energies of H, O and small molecules on Ru, Rh and Ir, derived from measurements, the mean absolute error was 0.33 eV (29% of the mean size) in rev-vdW-DF2, 0.49 (43%) in r²SCAN+rVV10, 0.33 (29%) in optB88-vdW and 0.29 (25%) in RPBE. In rev-vdW-DF2, all of them were too strong. RPBE's error is mostly that of NH₃ and two alkanes, which it binds too weakly or not at all. In rev-vdW-DF2, 7 differences between them of over 0.2 eV (0.61 on average) were 25% off, and 100% had the right sign. So rev-vdW-DF2 missed our pass mark (0.2 eV and 25%, with differences under 50% off and 85% right in sign). Trends between faces are barely tested. No measured case had a halogen, a precursor or a large ligand, or was on Mo or a compound."], "members": [{"member": "D0₂₃-ZrAl₃(110)", "rev-vdW-DF2": 7.71, "r²SCAN+rVV10": 8.78, "optB88-vdW": 7.63, "RPBE": 9.55}, {"member": "IrSi(011)", "rev-vdW-DF2": 8.58, "r²SCAN+rVV10": 9.2, "optB88-vdW": 8.72, "RPBE": 10.31}, {"member": "Mo(110)", "rev-vdW-DF2": 4.18, "r²SCAN+rVV10": 4.81, "optB88-vdW": 4.29, "RPBE": 6.06}, {"member": "Mo(111)", "rev-vdW-DF2": 4.39, "r²SCAN+rVV10": 5.07, "optB88-vdW": 4.71, "RPBE": 6.65}, {"member": "PtSi(011)", "rev-vdW-DF2": 8.49, "r²SCAN+rVV10": 9.2, "optB88-vdW": 8.31, "RPBE": 9.7}, {"member": "Rh(100)", "rev-vdW-DF2": 5.33, "r²SCAN+rVV10": 5.84, "optB88-vdW": 5.55, "RPBE": 7.54}, {"member": "Ru(10-11)", "rev-vdW-DF2": 4.94, "r²SCAN+rVV10": 5.59, "optB88-vdW": 5.18, "RPBE": 7.14}], "agreement": {"margin": 0.05, "all methods but RPBE": {"on_each_member's_sign": {"agree": 7, "disagree": 0}, "on_each_pair's_order": {"agree": 20, "disagree": 0, "too_close_to_tell": 1}}, "all methods": {"on_each_member's_sign": {"agree": 7, "disagree": 0}, "on_each_pair's_order": {"agree": 20, "disagree": 0, "too_close_to_tell": 1}}, "r²SCAN+rVV10 against rev-vdW-DF2": {"on_each_member's_sign": {"agree": 7, "disagree": 0}, "on_each_pair's_order": {"agree": 20, "disagree": 0, "too_close_to_tell": 1}, "mean_difference": 0.696, "mean_absolute_difference_as_percent_of_the_mean_size": 11.2, "mean_absolute_difference_in_changes_between_members_as_percent_of_their_mean_size": 7.9}, "optB88-vdW against rev-vdW-DF2": {"on_each_member's_sign": {"agree": 7, "disagree": 0}, "on_each_pair's_order": {"agree": 21, "disagree": 0}, "mean_difference": 0.11, "mean_absolute_difference_as_percent_of_the_mean_size": 3.0, "mean_absolute_difference_in_changes_between_members_as_percent_of_their_mean_size": 9.3}, "RPBE against rev-vdW-DF2": {"on_each_member's_sign": {"agree": 7, "disagree": 0}, "on_each_pair's_order": {"agree": 21, "disagree": 0}, "mean_difference": 1.9, "mean_absolute_difference_as_percent_of_the_mean_size": 30.6, "mean_absolute_difference_in_changes_between_members_as_percent_of_their_mean_size": 18.5}}}]}